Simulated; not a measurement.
{"material": "Pnma Ni₂Si(100) on I4/mcm Ni₂B(211)", "family": "joints between two conductors", "design": {"substrate": "Ni2B", "film": "Ni2Si", "fit": 1}, "method": "One abrupt interface between two stoichiometric slabs in vacuum, at 0 K, with the film strained to the substrate. Indices are on the axes of each space group's standard setting. Each crystal was relaxed beforehand in r²SCAN+rVV10 in VASP. The learned potential PET-MAD ranked its faces and endings, and with D3 chose the arrangement, and but for magnetic metals and some other magnets set the film's thinning and inner displacements and each slab's far face, which DFT holds as they are. r²SCAN+rVV10 in our DFT code (PAW, 480 eV, dipole correction) relaxed up to 6 Å on each side of the interface, and the same atoms of each slab alone, for up to three pairs of endings. The values are those of the pair with the highest work of separation less the cost of its two cuts, which is the potential's less what the bare slabs gain in DFT.", "check_against_measurements": {"summary": "The works were compared with published values for 30 pairs. The 6 pairs of solid elements, whose values rest on estimated surface energies, were 0.27 J/m² off (root mean square), but the 24 of a metal on a carbide, nitride or boride, mostly measured as liquid drops and then raised by 28% (the median by which the solid metals' calculated surface energies exceed their liquids' measured surface tensions), were 1.3 J/m² too high on average, and their differences hardly beat predicting none (1.15 against 1.26 J/m²). The work functions of 41 faces, nearly all of elements, were 0.31 eV off, and 0.11 eV too low on average. Works between other compounds, and the distance, are unchecked. About a fifth of the library was added after this comparison: most of its magnets, ordered alloys and semimetals, every crystal of over 24 atoms, and those with Pr, Nd or a noble gas.", "properties": {"work of separation": {"bar": "missed, with an error in a change of 1.18 J/m², against a bar of 0.45 and 1.44 for predicting no change", "least_change_taken_as_resolved": "1.45 J/m²"}, "contact potential": {"bar": "missed, with an error in a change of 0.41 eV, against a bar of 0.30 and 0.82 for predicting no change", "least_change_taken_as_resolved": "0.45 eV"}}}, "warnings": ["Nothing tests how far the two crystals would react in time, or whether this interface could be grown. Other faces, endings or oxygen contents can give very different values."], "substrate": {"formula": "Ni2B", "space_group": "I4/mcm", "lattice_lengths_A": [4.922, 4.922, 4.195], "face": "(211)", "cells_in_the_ending": 1, "outer_planes_before_relaxing": "NiB, Ni₂ at 0.5 Å, NiB at 0.9 Å, NiB at 2.0 Å", "on_the_relaxed_bare_face": "each element's outermost atom lies at a depth of 0.0 Å for B and 0.1 Å for Ni", "bare_work_function_eV": 5.3}, "film": {"formula": "Ni2Si", "space_group": "Pnma", "lattice_lengths_A": [4.913, 3.698, 6.996], "face": "(100)", "cells_in_the_ending": 1, "outer_planes_before_relaxing": "Ni, Ni at 0.4 Å, NiSi at 1.1 Å, NiSi at 1.7 Å", "on_the_relaxed_bare_face": "each element's outermost atom lies at a depth of 0.0 Å for Ni and 0.8 Å for Si", "note": "The lattice lengths are the unstrained crystal's, and the bare levels the strained film's.", "bare_work_function_eV": 4.5}, "fit": "2 cells of Ni₂Si(100) on 2 of Ni₂B(211), with [010] along [11-3], in 52.1 Å² and 132 atoms; the film is strained by +3.7% and −2.8% in the plane and +0.0% along its normal", "values": {"work_of_separation_J_per_m2": 4.52, "shortest_distance_across_A": 2.01, "contact_potential_eV": -0.8}, "standard_errors": {}, "definitions": {"work_of_separation_J_per_m2": "The energy to part the interface into two relaxed slabs, with the film still strained.", "shortest_distance_across_A": "The shortest distance between an atom of the substrate and one of the film.", "contact_potential_eV": "The film's work function less the substrate's, on the bare faces that join."}, "search": ["the learned potential PET-MAD, with D3's dispersion, relaxed 48 placings of 3 pairs of endings, and has a work of separation of 4.77 J/m² for this one", "Ni₂B ends, before relaxing and in one cell of its face, in NiB, Ni₂ at 0.5 Å, NiB at 0.9 Å, NiB at 2.0 Å", "Ni₂Si ends, before relaxing and in one cell of its face, in Ni, Ni at 0.4 Å, NiSi at 1.1 Å, NiSi at 1.7 Å"], "other_endings": ["in the same DFT with Ni₂Si ending in Ni, NiSi at 0.7 Å, NiSi at 1.3 Å, Ni at 2.0 Å, which ranks 0.35 J/m² behind: contact potential −0.49 eV and work of separation 4.05 J/m², with a bare work function of 4.81 eV for Ni₂Si and Ni–B nearest across (its joined cell's furthest atom, of Si, moved 0.55 Å)", "in the same DFT with Ni₂Si ending in NiSi, NiSi at 0.7 Å, Ni at 1.4 Å, Ni at 1.8 Å, which ranks 0.44 J/m² behind: contact potential −0.62 eV and work of separation 4.08 J/m², with a bare work function of 4.68 eV for Ni₂Si and Ni–B nearest across (its joined cell's furthest atom, of Ni, moved 0.47 Å)"], "bonding": "shortest distance across 2.01 Å (Ni–B, the film's atom first); contacts within 1.17 times their covalent radii and 0.7 Å of both atoms' shortest: Ni–B 13.4 per nm² at 2.01–2.22 Å, Ni–Ni 34.5 per nm² at 2.23–2.77 Å, Si–Ni 9.6 per nm² at 2.37–2.70 Å", "structure": {"cell_A": [[3.248, 6.416, 0.0], [-4.88, 6.416, 0.0], [0.0, 0.0, 35.84]], "symbols": "B Ni Ni Ni Ni B B Ni Ni Ni Ni B B Ni Ni Ni Ni B B Ni Ni Ni Ni B B Ni Ni Ni Ni B B Ni Ni Ni Ni B B Ni Ni Ni Ni B B Ni Ni Ni Ni B B Ni Ni Ni Ni B B Ni Ni Ni Ni B B Ni Ni Ni Ni B B Ni Ni Ni Ni B Ni Si Si Ni Ni Ni Ni Si Si Ni Ni Ni Ni Si Si Ni Ni Ni Ni Si Si Ni Ni Ni Ni Si Si Ni Ni Ni Ni Si Si Ni Ni Ni Ni Si Si Ni Ni Ni Ni Si Si Ni Ni Ni Ni Si Si Ni Ni Ni Ni Si Si Ni Ni Ni", "substrate_atoms": 72, "positions_from_the_learned_potential_A": [[0.88, 3.02, 6.57], [2.9, 6.13, 6.69], [-1.97, 9.77, 6.8], [-3.12, 7.63, 6.86], [0.85, 4.94, 7.18], [-1.03, 8.06, 7.14], [1.86, 6.39, 8.34], [0.77, 2.98, 8.57], [-4.19, 6.73, 8.82], [-2.03, 11.0, 8.82], [-2.1, 8.34, 9.14], [0.81, 4.93, 9.27], [-0.3, 3.38, 10.29], [1.84, 6.35, 10.43], [1.76, 3.71, 10.76], [0.68, 1.58, 10.78], [-0.22, 5.34, 11.09], [-2.17, 8.3, 11.25], [-3.26, 6.79, 12.22], [-0.31, 3.33, 12.37], [-1.23, 7.1, 12.7], [1.75, 4.98, 12.72], [-3.2, 8.72, 13.06], [-0.28, 5.27, 13.2], [-2.16, 10.2, 14.14], [-3.33, 6.72, 14.36], [0.68, 4.06, 14.64], [-1.27, 8.34, 14.69], [2.74, 5.72, 14.98], [-3.32, 8.62, 15.23], [-4.39, 7.09, 16.21], [-2.25, 10.09, 16.18], [-2.37, 7.48, 16.74], [0.61, 5.29, 16.69], [0.58, 2.67, 17.02], [2.64, 5.64, 16.99], [0.06, 9.44, 6.57], [-1.17, 6.13, 6.69], [-1.16, 3.36, 6.8], [0.95, 7.63, 6.86], [-3.21, 4.94, 7.18], [-0.22, 1.64, 7.14], [-2.21, 6.39, 8.34], [-0.04, 9.39, 8.57], [-0.13, 6.73, 8.82], [-1.22, 4.59, 8.82], [-1.28, 1.93, 9.14], [-3.25, 4.93, 9.27], [-1.11, 9.8, 10.29], [-2.23, 6.35, 10.43], [-2.31, 3.71, 10.76], [-0.14, 7.99, 10.78], [-1.04, 11.75, 11.09], [-1.36, 1.88, 11.25], [0.81, 6.79, 12.22], [-1.15, 9.75, 12.38], [-0.4, 0.68, 12.7], [-2.32, 4.98, 12.71], [0.86, 8.74, 13.03], [-1.09, 11.69, 13.2], [-1.34, 3.8, 14.07], [0.76, 6.73, 14.32], [-0.16, 10.5, 14.66], [-0.4, 1.9, 14.69], [-1.31, 5.77, 14.99], [0.78, 8.64, 15.12], [-0.28, 7.15, 16.09], [-1.38, 3.69, 16.02], [1.73, 7.54, 16.7], [-3.45, 5.25, 16.85], [-0.21, 9.12, 16.81], [-1.42, 5.62, 17.08], [0.24, 2.88, 29.27], [-2.57, 8.28, 29.23], [-0.06, 5.04, 28.84], [-2.18, 6.08, 28.7], [-4.36, 7.15, 28.15], [0.02, 7.01, 27.71], [-2.19, 8.1, 26.96], [0.56, 2.73, 26.96], [-1.86, 5.93, 26.45], [0.24, 4.89, 26.33], [-4.04, 7.01, 25.68], [-0.43, 7.21, 25.22], [0.21, 2.9, 24.65], [-2.56, 8.28, 24.47], [-0.12, 5.07, 24.05], [-2.23, 6.1, 23.87], [0.38, 0.82, 23.25], [0.07, 6.99, 22.82], [-2.2, 8.11, 22.27], [0.57, 2.72, 21.96], [-1.93, 5.98, 21.57], [0.22, 4.89, 21.41], [-3.93, 7.06, 20.76], [-0.39, 7.16, 20.46], [0.19, 2.88, 19.66], [-2.7, 8.41, 18.88], [-0.04, 5.07, 19.06], [-2.25, 6.17, 19.04], [0.28, 0.59, 18.31], [-0.26, 7.11, 18.08], [1.86, 6.09, 29.27], [-0.94, 11.49, 29.23], [1.56, 8.25, 28.84], [-0.56, 9.29, 28.7], [-2.73, 10.36, 28.15], [-1.61, 3.8, 27.71], [-0.57, 11.31, 26.96], [2.18, 5.94, 26.96], [-0.24, 9.13, 26.45], [1.86, 8.1, 26.33], [-2.42, 10.22, 25.68], [-2.05, 4.01, 25.22], [1.83, 6.1, 24.65], [-0.94, 11.49, 24.47], [1.5, 8.28, 24.05], [-0.61, 9.31, 23.87], [1.99, 4.0, 23.25], [-1.55, 3.77, 22.82], [-0.62, 11.33, 22.2], [2.16, 5.95, 22.09], [-0.29, 9.14, 21.58], [1.85, 8.12, 21.4], [-2.42, 10.12, 20.8], [-2.04, 4.03, 20.49], [1.84, 6.14, 19.89], [-0.89, 11.47, 19.53], [1.51, 8.22, 19.01], [-0.65, 9.28, 19.21], [2.1, 4.27, 18.41], [-1.78, 3.89, 18.21]], "relaxed_positions_A": [[0.88, 3.02, 6.57], [2.9, 6.13, 6.69], [-1.97, 9.77, 6.8], [-3.12, 7.63, 6.86], [0.85, 4.94, 7.18], [-1.03, 8.06, 7.14], [1.86, 6.39, 8.34], [0.77, 2.98, 8.57], [-4.19, 6.73, 8.82], [-2.03, 11.0, 8.82], [-2.1, 8.34, 9.14], [0.81, 4.93, 9.27], [-0.3, 3.38, 10.29], [1.84, 6.35, 10.43], [1.76, 3.71, 10.76], [0.68, 1.58, 10.78], [-0.22, 5.34, 11.09], [-2.17, 8.3, 11.25], [-3.26, 6.79, 12.22], [-0.32, 3.33, 12.37], [-1.22, 7.1, 12.7], [1.76, 4.98, 12.73], [-3.2, 8.72, 13.06], [-0.27, 5.28, 13.2], [-2.16, 10.19, 14.15], [-3.32, 6.73, 14.37], [0.69, 4.07, 14.65], [-1.27, 8.34, 14.69], [2.76, 5.72, 14.99], [-3.29, 8.63, 15.22], [-4.38, 7.1, 16.21], [-2.22, 10.09, 16.2], [-2.36, 7.48, 16.75], [0.61, 5.27, 16.71], [0.59, 2.66, 17.01], [2.64, 5.64, 17.01], [0.06, 9.44, 6.57], [-1.17, 6.13, 6.69], [-1.16, 3.36, 6.8], [0.95, 7.63, 6.86], [-3.21, 4.94, 7.18], [-0.22, 1.64, 7.14], [-2.21, 6.39, 8.34], [-0.04, 9.39, 8.57], [-0.13, 6.73, 8.82], [-1.22, 4.59, 8.82], [-1.28, 1.93, 9.14], [-3.25, 4.93, 9.27], [-1.11, 9.8, 10.29], [-2.23, 6.35, 10.43], [-2.31, 3.71, 10.76], [-0.14, 7.99, 10.78], [-1.04, 11.75, 11.09], [-1.36, 1.88, 11.25], [0.81, 6.79, 12.22], [-1.15, 9.75, 12.39], [-0.4, 0.68, 12.7], [-2.32, 4.98, 12.72], [0.86, 8.73, 13.04], [-1.08, 11.7, 13.2], [-1.33, 3.8, 14.08], [0.76, 6.72, 14.34], [-0.15, 10.51, 14.67], [-0.39, 1.91, 14.69], [-1.31, 5.75, 14.99], [0.79, 8.63, 15.12], [-0.29, 7.14, 16.11], [-1.36, 3.67, 16.04], [1.74, 7.51, 16.69], [-3.46, 5.25, 16.86], [-0.19, 9.1, 16.81], [-1.41, 5.63, 17.07], [0.23, 2.9, 29.33], [-2.58, 8.3, 29.29], [-0.08, 5.06, 28.9], [-2.19, 6.1, 28.76], [-4.37, 7.17, 28.21], [0.0, 7.03, 27.76], [-2.21, 8.12, 27.02], [0.55, 2.75, 27.02], [-1.88, 5.95, 26.5], [0.23, 4.91, 26.38], [-4.06, 7.03, 25.73], [-0.44, 7.23, 25.28], [0.19, 2.92, 24.71], [-2.57, 8.3, 24.53], [-0.13, 5.09, 24.1], [-2.24, 6.12, 23.93], [0.33, 0.86, 23.28], [0.11, 6.98, 22.85], [-2.21, 8.12, 22.32], [0.59, 2.72, 21.94], [-1.91, 5.98, 21.64], [0.22, 4.9, 21.43], [-3.93, 7.02, 20.8], [-0.43, 7.2, 20.48], [0.17, 2.89, 19.69], [-2.71, 8.4, 18.91], [-0.08, 5.07, 19.09], [-2.26, 6.17, 19.05], [0.28, 0.63, 18.33], [-0.26, 7.11, 18.11], [1.85, 6.11, 29.33], [-0.96, 11.51, 29.29], [1.55, 8.27, 28.9], [-0.57, 9.31, 28.76], [-2.75, 10.38, 28.21], [-1.62, 3.82, 27.76], [-0.58, 11.33, 27.02], [2.17, 5.96, 27.02], [-0.25, 9.15, 26.5], [1.85, 8.12, 26.38], [-2.43, 10.24, 25.73], [-2.07, 4.03, 25.28], [1.82, 6.12, 24.71], [-0.95, 11.51, 24.53], [1.49, 8.3, 24.1], [-0.62, 9.33, 23.93], [1.94, 4.04, 23.29], [-1.52, 3.77, 22.85], [-0.6, 11.33, 22.28], [2.2, 5.94, 22.05], [-0.29, 9.15, 21.63], [1.84, 8.13, 21.4], [-2.38, 10.15, 20.83], [-2.09, 4.07, 20.52], [1.81, 6.15, 19.87], [-0.92, 11.49, 19.46], [1.51, 8.24, 19.0], [-0.65, 9.3, 19.22], [2.05, 4.24, 18.42], [-1.8, 3.91, 18.22]], "largest_force_eV_per_A": 0.016}, "run_times": ["structure search with the learned potential PET-MAD and D3 (132 atoms): 345 s on 16 vCPUs (AMD EPYC).", "r²SCAN+rVV10 relaxation of a slab in our DFT code, 7 runs (60 to 132 atoms): 84 to 666 s each on 16 vCPUs (Intel Xeon).", "r²SCAN+rVV10 single point of a slab in our DFT code, 7 runs (60 to 132 atoms): 145 to 1,352 s each on 16 vCPUs (Intel Xeon)."]}